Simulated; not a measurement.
{"formula": "CaLaAuSe3", "space_group": "P2_1/m", "property": "relaxed structure and formation energy", "method": {"name": "r²SCAN+rVV10", "program": "dft"}, "notes": ["DFT took every step of the relaxation. No distortion of lower symmetry was looked for, except any that an order of spins or orbitals brings, so the crystal may be unstable against one.", "The hull is built from a list of measured and predicted phases of these elements, in the same method. Most of those were relaxed by a learned potential and then loosely by DFT, which in a few left the potential's cell as it was.", "In our tests the cohesive energies of 22 transition metals missed by 0.4 eV per atom on average, and a compound carries its elements' errors in proportion.", "A label such as Se1 counts that element's sites, in the structure's order.", "Our list of phases has no other structure of this formula, so none was compared."], "caution": "Some of these results are doubtful; see the notes after them.", "values": {"formation_energy_eV_per_atom": -1.664, "energy_above_hull_meV_per_atom": 136, "cohesive_energy_eV_per_atom": 4.72, "band_gap_eV": 0.08, "gap_is_direct": true, "least_direct_gap_eV": 0.08, "density_g_per_cm3": 6.48, "volume_Å3_per_atom": 26.19, "magnetic_order": "none", "formation_energy_with_spin_orbit_eV_per_atom": -1.66, "band_gap_with_spin_orbit_eV": 0.0, "states_at_fermi_level_with_spin_orbit_per_eV_per_atom": 0.005, "dimensions_of_bonding": 3, "is_polar": false, "nearest_neighbours_Å": {"Au–Se": 2.65, "La–Se": 2.97, "Ca–Se": 3.0}, "neighbours": {"Ca": "7 Se at 3.00 to 3.37 Å and 1 Au at 3.19 Å", "La": "6 Se (2 at 2.97, 3 at 3.01 and 1 at 3.03 Å) and 2 Au at 3.35 Å [LaSe₆ octahedron, angles 82 to 98°]", "Au": "4 Se (1 at 2.65, 2 at 2.66 and 1 at 3.33 Å), 2 Au at 2.94 Å, 1 Ca at 3.19 Å and 2 La at 3.35 Å", "Se1": "1 Au at 2.65 Å, 2 La at 2.97 Å and 2 Ca at 3.05 Å", "Se2": "2 Ca at 3.00 Å and 3 La at 3.01 Å", "Se3": "3 Au (2 at 2.66 and 1 at 3.33 Å, the nearest two 102° apart), 1 La at 3.03 Å and 3 Ca (2 at 3.06 and 1 at 3.37 Å)"}, "lowest_mixture_of_other_formulas": [{"formula": "LaSe2", "space_group": "P2_1/c", "share_of_atoms": 0.5, "formation_energy_eV_per_atom": -2.043, "structure_is_from": "the Materials Project"}, {"formula": "CaSe", "space_group": "Fm-3m", "share_of_atoms": 0.333, "formation_energy_eV_per_atom": -2.337, "structure_is_from": "the Materials Project"}, {"formula": "Au", "share_of_atoms": 0.167}], "energy_above_that_mixture_meV_per_atom": 136}, "structure": {"cell": {"a": 7.907, "b": 4.137, "c": 9.89, "beta": 103.64}, "sites": [["Ca", "2e", 0.2635, 0.25, 0.2974], ["La", "2e", 0.7052, 0.25, 0.1655], ["Au", "2e", 0.1193, 0.25, 0.5731], ["Se", "2e", 0.0202, 0.25, 0.8109], ["Se", "2e", 0.5766, 0.25, 0.8542], ["Se", "2e", 0.6867, 0.25, 0.468]], "relaxed_in": "r²SCAN+rVV10", "before_relaxation": {"source": "a calculated one from the Open Quantum Materials Database", "space_group": "P2_1/m", "cell": {"a": 8.113, "b": 4.145, "c": 9.775, "beta": 102.09}, "sites": [["Ca", "2e", 0.2222, 0.25, 0.281], ["La", "2e", 0.6895, 0.25, 0.1687], ["Au", "2e", 0.1095, 0.25, 0.5809], ["Se", "2e", 0.0449, 0.25, 0.8349], ["Se", "2e", 0.584, 0.25, 0.8501], ["Se", "2e", 0.708, 0.25, 0.4805]]}}, "notes_on_the_results": {"notes": ["The values with spin–orbit coupling rest on a further run, with no atom moved. All the others leave it out. The states at the Fermi level that it has with the coupling are averaged over about 0.1 eV, and the mesh of k-points doesn't resolve so few.", "With a gap as narrow as this crystal's, r²SCAN+rVV10 can put the wrong valley lowest, as it does in Ge.", "Through its 7 Se, Ca shares faces with 2 Ca and 1 La, edges with 2 Ca, 1 La and 3 Au, and corners with 8 La and 5 Au. Through its 6 Se, La shares a face with 1 Ca, edges with 1 Ca, 4 La and 2 Au, and corners with 8 Ca and 1 Au. Through its 4 Se, Au shares edges with 3 Ca, 2 La and 2 Au, and corners with 5 Ca, 1 La and 2 Au (Au–Se–Au 102°).", "Started from a learned potential's guess instead, DFT relaxes the crystal into another form, which isn't clearly lower.", "The formation energy is relative to fcc Ca, double hcp La, fcc Au and trigonal Se.", "No lower state came from starting with parallel spins.", "The band gap is direct, at Γ.", "With spin–orbit coupling any gap is at most 0.05 eV.", "In r²SCAN+rVV10, a gap as narrow as this crystal's is often half the real one, or less."], "on_the_method": {"known_error": "On compounds with a large volume per atom in our tests, it missed measured formation enthalpies by 0.06 eV per atom and volumes by 1.7% on average. Its competing phases and elements may have used any of our builds. Put on one zero, their energies agreed within 0.13 meV per atom in nine of ten, but about one magnetic run in fifty ended in another state."}}, "run_times": {"relaxation_and_ground_state": ["The learned potential PET-MAD, first guess at the structure, which DFT may not use (12 atoms): 12 s on 4 vCPUs (Intel Xeon).", "r²SCAN+rVV10 single point, 3 runs (12 atoms): from 13 s (30 k-points, spin-polarised) to 18 s (96 k-points) on 4 vCPUs, summing to 47 s.", "r²SCAN+rVV10 single point, 8 runs (12 atoms): from 9 s (120 k-points, spin-polarised, light settings) to 20 s (300 k-points) on 16 vCPUs (AMD EPYC), summing to 1.7 min.", "r²SCAN+rVV10 relaxation, 4 runs (12 atoms): from 8 s (48 k-points, 2 steps) to 27 s (120 k-points, 8 steps) on 16 vCPUs (AMD EPYC), summing to 68 s.", "r²SCAN+rVV10 single point with band energies, 2 runs (12 atoms, 140 k-points): 11 s (bands at 5 k-points) and 20 s (bands at 222 k-points) on 16 vCPUs (AMD EPYC).", "r²SCAN+rVV10+SOC single point with band energies (12 atoms, 96 k-points, bands at 13 k-points): 24 s on 16 vCPUs (AMD EPYC).", "r²SCAN+rVV10+SOC single point with density of states (12 atoms, 70 k-points, 560-point k-mesh for the density of states): 5.6 min on 16 vCPUs (AMD EPYC).", "Together these used 2.6 vCPU-hours."]}}